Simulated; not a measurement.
{"property": "capture of carriers at a defect's level", "host": "4H-SiC", "formula": "SiC", "space_group": "P6_3mc", "defect": "B on a site of C", "symbol": "B_C", "level": "(+1/0)", "lies_on": "the quasi-cubic site of C", "series": ["Capture at the levels of B_C in 4H-SiC", "Capture at the (+1/0) level of B_C in 4H-SiC, alone and with a neighbouring defect", "Capture at the (+1/0) level of defects on a site of C in 4H-SiC", "Capture at the (+1/0) level of B on a group-IV site, in several hosts"], "method": "Every value is calculated by DFT, and not measured, in our plane-wave PAW DFT code. Each is under its method's name: the screened hybrid HSE06; DD-r²SCAN, which is r²SCAN with a share of 1/ε∞ = 0.151 of unscreened exact exchange; the middle-range hybrid HISS; or plain r²SCAN, whose gap is too narrow. The cell has 160 sites, on r²SCAN's lattice, with a shifted 2×2×2 k-mesh and smooth cutoffs centred on 390 eV (HSE06, DD-r²SCAN, HISS and r²SCAN). Each charge's start came from a search of many sites, shapes and spins in r²SCAN and HSE06, on an earlier build. HSE06 relaxed those starts. To find two states that a downhill path joins, one charge's structure is then given the other charge and relaxed. Each method relaxed both states at those spins, and followed each along the line through the minima, with closed shells kept unpolarised. Lower electronic states were searched for at both minima's structures, and not at the other points. The points take a looser SCF tolerance than the default, which moved a test's energy by under 0.2 meV. Where the carrier leaves its orbital on the defect, the difference of the two curves is extended as a straight line. Levels have Kumagai and Oba's correction (Phys. Rev. B 89, 195205), and count from that method's own band edges. The ions beyond the cell are added, as a second vibration that a point charge displaces, to the relaxation energies, Huang–Rhys factors, light, barriers and cross-sections. Cross-sections follow Alkauskas, Yan and Van de Walle (Phys. Rev. B 90, 075202), on each method's anharmonic curves. All take HSE06's electron–phonon coupling with the bands within 26 meV of the edge, uncorrected for the cell's charge, and a point charge's Sommerfeld factor at HSE06's harmonic mean mass. That analysis is by our own code. There is no spin–orbit coupling, dispersion term, vibrational entropy or narrowing of the gap by vibrations.", "lab_check": {"result": "This kind missed most of the marks that were set before it was compared with measurements. Only its levels passed. The figures are HSE06's, mostly for Si, Ge and GaN, and no gate oxide or silicon nitride was checked.", "levels": "Passed in HSE06 and DD-r²SCAN, and missed in the other two. 55 of 57 were found, and missed by 0.13 eV on average (10% of the gap), and by up to 0.67. DD-r²SCAN's missed by 0.13, HISS's by 0.18 and r²SCAN's by 0.28. Differences within a host missed by 0.14 eV, which is 90% of their mean size, though those over 0.2 eV had the right sign in 93% of pairs. The only three in oxides (Ga₂O₃ and ZnO) were all about 0.4 eV too shallow (34 to 71% of their depth). HSE06's gaps of GaN and AlN are 8% too narrow, and the other hybrids' 5 to 16% too wide. Oxides' gaps may be further off.", "relaxation_energies": "Missed. 20 were too large by 0.17 eV on average (53% of the measured mean), as an offset and not a factor, and the other hybrids' were larger still. In GaN about 0.07 eV of that comes from how the measured ones are defined. Changes within a host were good to 28%, and those over 0.1 eV had the right sign in 96% of pairs. Ten phonon energies were 37% too low, largely as they leave out the ions beyond the cell.", "light": "Missed. All 16 energies were too low, by 0.45 eV on average (17%; DD-r²SCAN's missed by 12% and HISS's by 11%) and by up to 1.3 in ZnO, though changes over 0.2 eV within a host all had the right sign. Ten widths in GaN were within 11% on average, but their order was unreliable.", "cross_sections": "Missed badly. 30 of 44 got a value. The 16 that release under three times their relaxation energy were off by a median factor of 10, and by up to 10⁵. The other 14 were off by a median factor of about 6,000, and by up to 10¹⁰ or more, nearly all too low, as were all 7 at attractive centres.", "barriers": "Missed. The cross-sections' own had a value for only 11, which missed by 0.02 eV on average, or as much as their size. Of the 16 classical barriers on the curves, 8 were under 0.1 eV, and the rest were 0.12 to 2.3 eV. So a high barrier or a small cross-section here doesn't show that the real capture is slow."}, "known_error": "A random sample, of 69 levels of 25 defects, was repeated in HSE06 in a cell about twice as large, at one k-point. In gaps over 2 eV the levels moved by 0.3% of the gap on average, the relaxation energies by 1.5% of their mean and the barriers by 5% of theirs. In narrower gaps those were 1.3%, 7% and 27%, the last mostly in a few cases. Cross-sections typically moved under twofold, but at worst by over 10⁵ (in Ge). By the later, fuller set of those repeats, about one in nine distances between the minima, and one in seven Huang–Rhys factors, moved by 10% or more. Searching 26 crossings in all coordinates changed their barriers by about 20% of their mean, and lowered 5 by over 0.1 eV. In a small cell, VASP's HSE06 repeated 172 sums of the two relaxation energies to 0.3% of their mean in the wider gaps, and to 0.5% in the narrower. In one more it ended in another electronic state, and was 55% higher. A barrier that rests on an extended curve is rough. Searching 61 defects again, with three times the random moves, found a lower state at 7 of their 183 stable charges (4%).", "definitions": "Q is the mass-weighted distance along the straight line from the higher charge's minimum (x = 0) to the lower's (x = 1). A charge's relaxation energy is its energy at the other's structure above its own minimum. Its phonon energy is from the cell's curvature along Q about that minimum, and its Huang–Rhys factor counts the phonons in its relaxation. A barrier on the curves is the least classical energy at which the two states meet, with the carrier at its band's edge. Tunnelling or a crossing off the line can make a real activation energy far lower, and a repulsive centre's field adds to it. Marcus's is (released − λ)²/4λ, for the mean relaxation energy λ, where the two are within twofold. A capture is inverted if it releases more than the final charge's relaxation energy. Light's energies are vertical ones, between the level and that band's edge. They're given where they lie in the gap and both charges keep the carrier on the defect, and don't show that it glows. A width is at half height, for a Gaussian. It takes one vibration along the line for all those in the cell, and so is narrower than they would give wherever soft and stiff ones both take part. A cross-section is for direct capture by many phonons alone, into one final structure, and is the coefficient over √(3kT/m), with the density-of-states mass. It leaves out capture through excited or hydrogen-like states, other vibrations, Auger capture and light, so a real one can be far larger. The carrier is taken to be in its band, though many oxides trap holes by themselves. A host's atom between the sites, with an empty site beside it, has sometimes just swung aside by about 1 Å, with its bonds whole. A small v is a vacancy.", "notes_with_values_in_HSE06_unless_they_name_another_method": ["Some of these results are doubtful; see the notes after them."], "band_gap_eV": {"HSE06": 3.14, "DD-r²SCAN": 3.5, "HISS": 3.68, "r²SCAN": 2.61}, "level_above_valence_band_eV": {"HSE06": 0.1, "DD-r²SCAN": 0.23, "HISS": 0.25, "r²SCAN": -0.09}, "distance_between_the_minima_u½Å": {"HSE06": 0.76, "DD-r²SCAN": 0.77, "HISS": 0.84, "r²SCAN": 0.58}, "longest_move_of_an_atom_Å": {"HSE06": 0.07, "DD-r²SCAN": 0.07, "HISS": 0.09, "r²SCAN": 0.05}, "part_of_each_relaxation_energy_from_ions_beyond_the_cell_eV": 0.09, "states": [{"charge": 1, "net_spin_μB": 2, "structure_in_HSE06": "One B lies on a 4-fold site of C, with 4 Si at 1.93 to 2.02 Å.", "relaxation_energy_eV": {"HSE06": 0.28, "DD-r²SCAN": 0.29, "HISS": 0.39, "r²SCAN": 0.16}, "phonon_energy_meV": {"HSE06": 55, "DD-r²SCAN": 54, "HISS": 61, "r²SCAN": 50}, "Huang_Rhys_factor": {"HSE06": 4.3, "DD-r²SCAN": 4.3, "HISS": 5.7, "r²SCAN": 2.2}}, {"charge": 0, "net_spin_μB": 1, "structure_in_HSE06": "One B lies on a 4-fold site of C, with 4 Si at 1.92 to 2.01 Å.", "relaxation_energy_eV": {"HSE06": 0.37, "DD-r²SCAN": 0.38, "HISS": 0.49, "r²SCAN": 0.23}, "phonon_energy_meV": {"HSE06": 65, "DD-r²SCAN": 65, "HISS": 72, "r²SCAN": 63}, "Huang_Rhys_factor": {"HSE06": 5.0, "DD-r²SCAN": 5.2, "HISS": 6.3, "r²SCAN": 3.0}}], "electron_capture": {"reaction": "B_C(+1) + e⁻ → B_C(0)", "centre": "attractive", "energy_released_eV": {"HSE06": 3.04, "DD-r²SCAN": 3.27, "HISS": 3.43, "r²SCAN": 2.7}, "barrier_rests_on_an_extended_curve_in": "HSE06, DD-r²SCAN, HISS and r²SCAN", "barrier_on_the_curves_eV": {"HSE06": "over 2.5", "DD-r²SCAN": "over 2.5", "HISS": "over 2.5", "r²SCAN": "over 2.5"}, "Marcus's_barrier_eV": {"HSE06": "over 2.5", "DD-r²SCAN": "over 2.5", "HISS": "over 2.5", "r²SCAN": "over 2.5"}, "emitted_light_eV": {"HSE06": 2.68, "DD-r²SCAN": 2.89, "HISS": 2.94, "r²SCAN": 2.47}, "its_width_at_0_K_eV": {"DD-r²SCAN": 0.41}, "doubts_on_the_cross_section": "In HSE06 the capture releases over three times its relaxation energy, where one vibration gives far too little, and other routes usually take over. The coupling along the line is very weak, as it is where symmetry forbids it, so other vibrations, or a band just past the edge, may carry the capture. An attractive centre often captures much faster through its hydrogen-like states.", "direct_multiphonon_cross_section_at_300_K_cm²": {"HSE06": "under 1e-24", "DD-r²SCAN": "under 1e-24", "HISS": "under 1e-24", "r²SCAN": "under 1e-24"}, "in_HSE06": {"coupling_eV_per_u½Å": 0.0025, "coupling_taken_at": "B_C(0)", "Sommerfeld_factor_at_300_K": 9.5}}, "hole_capture": {"reaction": "B_C(0) + h⁺ → B_C(+1)", "centre": "neutral", "energy_released_eV": {"HSE06": 0.1, "DD-r²SCAN": 0.23, "HISS": 0.25, "r²SCAN": -0.09}, "barrier_on_the_curves_eV": {"HSE06": 0.04, "DD-r²SCAN": 0.0, "HISS": 0.02}, "Marcus's_barrier_eV": {"HSE06": 0.04, "DD-r²SCAN": 0.01, "HISS": 0.02, "r²SCAN": 0.1}, "absorbed_light_that_frees_the_carrier_eV": {"HSE06": 0.46, "DD-r²SCAN": 0.61, "HISS": 0.75, "r²SCAN": 0.14}, "no_cross_section": "No usable electron–phonon coupling was obtained."}, "agreement_between_methods": {"the_level_lies": {"in the gap's lower half": "HSE06, DD-r²SCAN and HISS", "outside the gap": "r²SCAN"}, "the_lower_barrier_on_the_curves_is": {"the hole's": "HSE06, DD-r²SCAN, HISS and r²SCAN"}, "the_electron's_capture_is": {"inverted": "HSE06, DD-r²SCAN, HISS and r²SCAN"}, "the_hole's_capture_is": {"not inverted": "HSE06, DD-r²SCAN, HISS and r²SCAN"}, "range_of_λ_among_the_hybrids_as_percent_of_its_mean": 32}, "atoms_in_HSE06": {"orbital_that_takes_the_carrier": "By Löwdin's projections at x = 0.5 and one k-point, which can make like atoms differ, it has 27% on B1 (mostly p), 8% on Si3 (mostly p), 6% on C3 (mostly p) and 6% on C1 (mostly p), and 11% on the half of the atoms that is furthest from the defect.", "bonds_and_near_distances_that_change_most_Å_from_+1_to_0": ["Si3–B1 2.021 → 1.924", "Si2–B1 2.021 → 1.955", "Si3–C5 1.861 → 1.898", "Si6–C3 1.902 → 1.865", "C2–Si2 1.875 → 1.912", "Si5–C1 1.902 → 1.871"], "columns": "atom | place at x = 0, in Å from the defect's middle | move to x = 1, in Å | moments at x = 0 and 1, in μB | Bader charges likewise", "nearest_atoms": ["B1 | 0.00 0.00 0.00 | 0.03 0.04 0.04 | 0.47 0.24 | -2.10 -2.46", "Si1 | 0.00 0.00 -1.93 | -0.01 0.00 0.04 | 0.05 0.03 | 2.76 2.74", "Si2 | 1.62 -0.93 0.76 | -0.06 -0.02 -0.02 | 0.14 0.07 | 2.66 2.68", "Si3 | 0.00 1.87 0.76 | -0.02 -0.03 -0.04 | 0.14 0.03 | 2.66 2.72", "Si4 | -1.62 -0.94 0.76 | 0.05 -0.01 -0.02 | 0.14 0.14 | 2.66 2.62", "C1 | 1.53 -2.67 0.06 | 0.01 -0.03 0.01 | 0.07 0.01 | -2.80 -2.86", "C2 | 3.08 0.01 0.06 | -0.01 -0.01 0.00 | 0.07 0.06 | -2.80 -2.80", "C3 | -1.55 2.67 0.06 | -0.01 0.04 0.01 | 0.07 0.01 | -2.80 -2.86", "C4 | -3.08 0.01 0.06 | 0.02 0.00 0.00 | 0.07 0.06 | -2.80 -2.80", "C5 | 0.00 1.79 2.62 | 0.00 0.01 0.00 | 0.03 0.00 | -2.84 -2.86", "Si5 | 3.09 -3.56 0.70 | -0.01 -0.01 -0.01 | 0.02 0.00 | 2.84 2.86", "Si6 | -1.54 4.46 0.70 | -0.01 0.00 -0.01 | 0.02 0.00 | 2.84 2.86"]}, "curves_in_HSE06": {"columns": "x | Q in u½Å | the cell's energy in eV above its own minimum, of B_C(+1) | of B_C(0). Brackets mark a point that the curve leaves out, as one charge's electrons are changing their state there or before it, and a dash one that wasn't obtained.", "points": ["-3.48 | -2.66 | 2.593 | (3.926)", "-2.55 | -1.94 | 1.396 | (2.393)", "-1.67 | -1.27 | 0.601 | (1.305)", "-0.82 | -0.63 | 0.145 | (0.606)", "0.00 | 0.00 | 0.000 | (0.278)", "0.25 | 0.19 | 0.013 | 0.161", "0.50 | 0.38 | 0.051 | 0.072", "0.75 | 0.57 | 0.113 | 0.018", "1.00 | 0.76 | 0.195 | 0.000", "1.69 | 1.29 | (0.462) | 0.146", "2.40 | 1.83 | – | 0.610", "3.10 | 2.37 | – | 1.410", "3.83 | 2.92 | – | 2.610"]}, "host_crystal": {"primitive_cell_Å": ["3.0779 0.0000 0.0000", "-1.5390 2.6655 0.0000", "0.0000 0.0000 10.0772"], "supercell_matrix": [[0, 4, 0], [2, -1, -1], [-5, -2, 0]], "nearest_image_Å": 12.3, "means_over_directions_in_r²SCAN": {"optical_permittivity": 6.64, "static_permittivity": 10.0, "mean_longitudinal_optical_phonon_meV": 121}, "masses_of_one_band_and_valley_in_HSE06": {"electron": {"density_of_states": 0.35, "harmonic_mean": 0.34}, "hole": {"density_of_states": 1.6, "harmonic_mean": 0.68}}}, "notes_on_the_results": {"notes_with_values_in_HSE06_unless_they_name_another_method": ["In HSE06, HISS and r²SCAN the carrier changes its orbital on the defect between the minima. The curves keep to one orbital, so barriers beyond that change are less sure.", "In r²SCAN the level lies outside the gap, so one of the two charges would give up its carrier to a band."]}, "run_times": ["HSE06 relaxation and search for lower electronic states in our DFT code, 2 runs (160 atoms): 25 to 28 s each on one H200.", "HSE06 relaxation and search for lower electronic states in our DFT code (160 atoms): 36 s on one H100.", "HSE06 in our DFT code: both charges' relaxations, the points of both curves, and the searches for lower electronic states (160 atoms): 344 s on one H200.", "HSE06 relaxation of the perfect supercell, and band edges in the primitive cell, in our DFT code (160 atoms): 12 s on one H200.", "HSE06 electron–phonon couplings with the band edges in our DFT code (160 atoms): 129 s on one H200.", "DD-r²SCAN in our DFT code: both charges' relaxations, the points of both curves, and the searches for lower electronic states (160 atoms): 341 s on one H200.", "DD-r²SCAN relaxation of the perfect supercell, and band edges in the primitive cell, in our DFT code (160 atoms): 15 s on one H100.", "HISS in our DFT code: both charges' relaxations, the points of both curves, and the searches for lower electronic states (160 atoms): 376 s on one H200.", "HISS relaxation of the perfect supercell, and band edges in the primitive cell, in our DFT code (160 atoms): 33 s on one H200.", "r²SCAN in our DFT code: both charges' relaxations, the points of both curves, and the searches for lower electronic states (160 atoms): 1,274 s on 32 vCPUs (Intel Xeon).", "r²SCAN relaxation of the perfect supercell, and band edges in the primitive cell, in our DFT code (160 atoms): 17 s on 32 vCPUs (AMD EPYC)."]}